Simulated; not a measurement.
{"material": "amorphous SiO₂/largely crystalline HfO₂ with an oxide layer of 50% Po and 50% Th", "family": "dipole layers between amorphous silica and largely crystalline hafnia", "design": {"dopant": "Th", "codopant": "Po", "share": 50}, "added_cations_1e14_per_cm2": {"Po": 3.63, "Th": 3.63}, "method": "Learned potentials made this structure. NEP89 quenched the two films, and PET-MAD relaxed them, and then, with every mass set to 25 u, melted the middle of the stack at 5000 K, held it at 3200 K for 4.5 ps, cooled it to 1400 K in 9 ps and then to 100 K, and relaxed it. r²SCAN at 500 eV (PAW, Γ point, dipole correction) then relaxed it for up to 12 steps, towards 0.12 eV/Å. Atoms tagged 0 stayed where the potentials put them, and those tagged 2 moved as one body. The undoped stacks' and crystalline oxides' values were calculated beforehand in the DFT code, with the same PAW files. A threshold shift is the vacuum step of a blank, which is the same stack with a layer of HfO₂, less this stack's.", "check_against_measurements": "This method missed its check: for six elements, differences between mean shifts were 0.32 V off, where 0.25 was allowed and predicting no change gives 0.44. That supports a large change's direction, and not its size. The other quantities are unchecked. No measured shift was compared for Po. No measured shift was compared for Th.", "limits": "There is no silicon channel, gate metal or fixed charge, and the layer was put at the interface by hand. The potentials have no explicit long-range electrostatics. PET-MAD's energies favour large dipoles more than r²SCAN's do, so it probably exaggerates differences between layers. The slab's free faces can set its gap. The melt's height is fixed by an assumed volume for each oxide, which the added thickness mostly repeats.", "note": "This is one small glass. Its step scatters from glass to glass by 0.6 to 1.2 V, depending on the layer, so only the mean of many is a prediction. A state's shares are as the DFT code divides it among the atoms, and another division would give other shares.", "zero_of_the_shifts": "The blank only adds HfO₂ to HfO₂, which should shift nothing, yet its vacuum step lies 0.26 ± 0.05 V from that of the stack with no layer, for an unknown cause. So the zero of these shifts is unsure by about that much, and those from the blank were mostly more negative than the measured ones.", "threshold_shift_of_all_cells_V": {"mean": -0.834, "standard_error": 0.07, "cells": 127, "mean_from_the_stack_with_no_layer": -0.569}, "r2SCAN": {"vacuum_step_hafnia_less_silica_eV": -1.544, "slab_gap_eV": 4.034, "highest_filled_state_shares": {"O": 0.87, "Si": 0.0, "Hf": 0.03, "Th": 0.02, "Po": 0.07}, "lowest_empty_state_shares": {"O": 0.47, "Si": 0.01, "Hf": 0.03, "Th": 0.05, "Po": 0.44}, "threshold_shift_V": -0.233, "largest_force_left_eV_per_angstrom": 0.035, "dopants": {"Po": {"effective_coordination_number": 3.91, "oxygen_bond_angstrom": 2.111, "share_of_its_oxygens_on_Si": 0.27, "share_of_its_oxygens_on_Hf": 0.47}, "Th": {"effective_coordination_number": 6.1, "oxygen_bond_angstrom": 2.354, "share_of_its_oxygens_on_Si": 0.33, "share_of_its_oxygens_on_Hf": 0.58}}, "Si_O_Si_bridges": 41, "oxygens_on_one_Si": 14, "O_O_bonds": 0}, "structure_from_the_learned_potentials": {"cell_angstrom": [10.5, 10.5, 30.0], "elements": "O O Si O Si Si Si O O O O Si O O O O O O O Si O Si O Si O Si Si O O Si O Si O O O O O Si O O Si O Si Si O O Si O O O O Si Si O O O Si O Si O O O O O O O O Si O Si Si O O O O O Hf O O Hf Hf Hf O O Hf O O O O O Hf O O Hf Hf Hf Hf O O O O O Hf O Hf O O O Hf O O O O O O O Hf Hf Hf Hf Hf O Hf Hf O O O O O O Hf O O Hf O O O Hf O O Hf O O O Th O O O Th O O O O Po O O O Po Th O O O O Th Po O O Po", "tags": "101011100100100101101010100100100100001110111010000001001110011101100010112121111111211222211212121111211221211222221111112121111111211112211111111111111111111111111111", "positions_angstrom": [[3.526, 1.392, 9.998], [4.858, 1.587, 7.604], [4.892, 6.793, 9.503], [4.294, 5.002, 6.683], [6.905, 6.336, 16.188], [0.459, 3.547, 11.803], [3.498, 9.966, 13.586], [9.667, 4.363, 6.087], [8.791, 8.791, 8.23], [1.597, 2.411, 11.594], [9.619, 6.216, 7.75], [8.195, 3.984, 6.708], [4.215, 5.69, 10.458], [8.882, 0.385, 5.136], [7.023, 5.058, 6.352], [10.152, 3.67, 10.388], [2.601, 3.229, 5.871], [3.791, 8.435, 13.252], [7.698, 2.535, 10.45], [2.325, 1.642, 5.972], [1.339, 7.371, 13.698], [7.65, 1.052, 5.982], [3.151, 0.445, 12.348], [9.894, 7.629, 8.487], [6.273, 9.241, 12.699], [5.708, 5.776, 6.939], [1.197, 8.036, 6.211], [9.553, 6.428, 12.562], [0.794, 8.129, 7.808], [0.125, 5.529, 6.656], [5.472, 8.034, 10.358], [8.999, 10.402, 8.236], [2.305, 1.253, 7.575], [3.159, 5.251, 15.026], [0.942, 1.291, 5.229], [7.701, 0.554, 7.534], [5.988, 5.991, 8.527], [3.509, 1.893, 8.482], [6.834, 10.301, 10.374], [7.846, 7.856, 11.19], [0.415, 6.031, 13.401], [0.524, 9.231, 5.358], [6.578, 8.875, 11.166], [3.105, 1.818, 11.504], [5.75, 7.168, 15.431], [8.339, 3.732, 8.304], [1.595, 8.343, 15.0], [3.242, 3.494, 8.491], [4.696, 9.592, 7.048], [5.389, 7.23, 6.278], [7.774, 2.646, 5.929], [4.857, 0.524, 6.346], [4.173, 8.086, 6.955], [8.155, 5.248, 10.589], [3.883, 7.493, 8.449], [3.593, 0.827, 5.363], [8.601, 3.792, 9.9], [2.889, 7.863, 15.868], [8.9, 6.668, 11.1], [1.544, 5.079, 7.316], [6.196, 0.616, 5.448], [8.215, 0.77, 12.336], [1.105, 4.941, 12.367], [10.019, 7.2, 10.047], [0.556, 6.672, 5.59], [9.2, 0.511, 9.73], [0.107, 5.462, 14.854], [10.387, 0.167, 5.716], [2.803, 8.039, 6.095], [2.924, 4.26, 7.086], [7.986, 0.918, 10.767], [10.269, 0.291, 7.326], [5.053, 2.626, 21.576], [8.499, 0.848, 22.029], [6.126, 4.391, 23.041], [6.669, 4.691, 16.012], [1.852, 6.138, 24.017], [5.104, 6.131, 21.374], [9.89, 2.849, 15.622], [1.561, 6.211, 20.17], [0.101, 2.519, 17.581], [5.761, 6.033, 19.258], [1.669, 6.865, 18.268], [8.521, 7.856, 22.069], [9.537, 0.889, 23.795], [7.759, 2.676, 20.358], [0.615, 7.868, 20.888], [6.125, 0.891, 23.048], [8.323, 2.639, 24.142], [3.181, 7.889, 23.979], [7.014, 6.143, 22.422], [6.967, 6.755, 17.753], [2.06, 2.281, 18.292], [1.852, 9.635, 24.021], [4.087, 7.912, 22.115], [7.015, 2.64, 22.423], [1.812, 2.819, 20.241], [8.321, 6.133, 24.138], [7.579, 6.053, 20.414], [0.549, 4.474, 20.702], [2.344, 2.508, 15.504], [9.901, 6.237, 19.361], [9.538, 4.389, 23.782], [5.357, 8.082, 19.266], [3.534, 7.938, 18.074], [3.177, 0.887, 23.968], [0.1, 2.631, 23.079], [7.631, 9.462, 20.377], [7.015, 9.641, 22.426], [8.516, 4.375, 22.078], [2.649, 6.168, 22.154], [8.32, 9.635, 24.148], [0.099, 6.136, 23.082], [0.099, 9.635, 23.09], [6.124, 7.891, 23.049], [0.812, 4.384, 24.855], [4.067, 4.385, 22.1], [4.088, 0.898, 22.139], [9.45, 9.947, 16.634], [9.116, 4.37, 20.068], [4.211, 6.793, 14.312], [6.688, 3.288, 13.063], [9.537, 7.889, 23.791], [9.243, 8.075, 20.13], [3.179, 4.391, 23.967], [3.05, 7.872, 20.21], [2.66, 0.912, 20.538], [2.619, 9.537, 22.18], [4.712, 2.16, 17.048], [5.933, 4.12, 18.955], [6.609, 9.24, 18.18], [5.048, 9.677, 21.613], [0.811, 0.889, 24.864], [8.614, 0.839, 19.9], [6.733, 0.637, 18.814], [0.669, 0.738, 16.497], [10.311, 2.341, 19.71], [1.85, 2.636, 24.015], [0.81, 7.883, 24.862], [10.23, 10.011, 20.004], [1.716, 9.591, 20.257], [9.023, 3.996, 18.02], [3.043, 4.467, 20.216], [2.616, 2.752, 22.181], [6.787, 2.67, 17.669], [0.283, 8.417, 15.966], [4.522, 0.196, 14.602], [7.434, 9.785, 16.273], [3.234, 0.617, 16.723], [9.948, 2.987, 12.965], [7.356, 2.205, 15.359], [8.377, 6.584, 15.62], [5.218, 5.67, 13.013], [3.081, 4.115, 16.681], [9.027, 1.109, 17.835], [4.227, 6.069, 17.914], [4.08, 2.959, 12.106], [5.486, 4.343, 11.567], [6.975, 0.225, 14.147], [9.347, 0.15, 14.702], [1.065, 4.403, 17.255], [2.28, 9.642, 18.347], [2.034, 9.865, 14.47], [10.177, 6.224, 16.968], [8.028, 3.906, 14.442], [8.839, 8.62, 18.146], [4.781, 9.476, 17.279], [0.41, 1.587, 14.427]]}, "structure_after_r2SCAN": {"cell_angstrom": [10.5, 10.5, 30.0], "elements": "O O Si O Si Si Si O O O O Si O O O O O O O Si O Si O Si O Si Si O O Si O Si O O O O O Si O O Si O Si Si O O Si O O O O Si Si O O O Si O Si O O O O O O O O Si O Si Si O O O O O Hf O O Hf Hf Hf O O Hf O O O O O Hf O O Hf Hf Hf Hf O O O O O Hf O Hf O O O Hf O O O O O O O Hf Hf Hf Hf Hf O Hf Hf O O O O O O Hf O O Hf O O O Hf O O Hf O O O Th O O O Th O O O O Po O O O Po Th O O O O Th Po O O Po", "tags": "101011100100100101101010100100100100001110111010000001001110011101100010112121111111211222211212121111211221211222221111112121111111211112211111111111111111111111111111", "positions_angstrom": [[3.565, 1.373, 9.99], [4.858, 1.587, 7.604], [4.874, 6.764, 9.495], [4.294, 5.002, 6.683], [6.823, 6.138, 16.113], [0.455, 3.448, 11.766], [3.478, 9.842, 13.526], [9.667, 4.363, 6.087], [8.791, 8.791, 8.23], [1.586, 2.305, 11.549], [9.619, 6.216, 7.75], [8.195, 3.984, 6.708], [4.202, 5.652, 10.426], [8.882, 0.385, 5.136], [7.023, 5.058, 6.352], [10.145, 3.592, 10.357], [2.601, 3.229, 5.871], [3.761, 8.315, 13.184], [7.679, 2.496, 10.42], [2.325, 1.642, 5.972], [1.359, 7.235, 13.602], [7.65, 1.052, 5.982], [3.138, 0.354, 12.311], [9.894, 7.629, 8.487], [6.22, 9.166, 12.647], [5.708, 5.776, 6.939], [1.197, 8.036, 6.211], [9.545, 6.336, 12.53], [0.794, 8.129, 7.808], [0.125, 5.529, 6.656], [5.477, 7.994, 10.332], [8.999, 10.402, 8.236], [2.305, 1.253, 7.575], [3.168, 5.072, 14.951], [0.942, 1.291, 5.229], [7.701, 0.554, 7.534], [5.988, 5.991, 8.527], [3.509, 1.893, 8.482], [6.837, 10.262, 10.349], [7.856, 7.822, 11.185], [0.416, 5.909, 13.33], [0.524, 9.231, 5.358], [6.582, 8.83, 11.126], [3.105, 1.748, 11.497], [5.685, 7.015, 15.38], [8.339, 3.732, 8.304], [1.571, 8.193, 14.915], [3.242, 3.494, 8.491], [4.696, 9.592, 7.048], [5.389, 7.23, 6.278], [7.774, 2.646, 5.929], [4.857, 0.524, 6.346], [4.173, 8.086, 6.955], [8.157, 5.213, 10.562], [3.883, 7.493, 8.449], [3.593, 0.827, 5.363], [8.595, 3.753, 9.893], [2.849, 7.702, 15.792], [8.9, 6.626, 11.074], [1.544, 5.079, 7.316], [6.196, 0.616, 5.448], [8.18, 0.739, 12.329], [1.116, 4.849, 12.285], [10.025, 7.186, 10.042], [0.556, 6.672, 5.59], [9.205, 0.493, 9.736], [0.123, 5.327, 14.781], [10.387, 0.167, 5.716], [2.803, 8.039, 6.095], [2.924, 4.26, 7.086], [7.974, 0.887, 10.758], [10.269, 0.291, 7.326], [4.999, 2.369, 21.475], [8.438, 0.594, 21.923], [6.07, 4.135, 22.93], [6.535, 4.512, 15.935], [1.796, 5.882, 23.907], [5.047, 5.878, 21.263], [9.837, 2.642, 15.553], [1.505, 5.963, 20.085], [0.044, 2.315, 17.489], [5.715, 5.803, 19.163], [1.616, 6.638, 18.175], [8.467, 7.601, 21.958], [9.481, 0.633, 23.685], [7.694, 2.429, 20.249], [0.566, 7.631, 20.804], [6.069, 0.635, 22.937], [8.267, 2.383, 24.032], [3.125, 7.633, 23.868], [6.958, 5.888, 22.312], [6.927, 6.58, 17.672], [2.0, 2.052, 18.199], [1.796, 9.379, 23.91], [4.034, 7.661, 22.011], [6.959, 2.384, 22.312], [1.759, 2.578, 20.146], [8.265, 5.877, 24.027], [7.519, 5.797, 20.306], [0.498, 4.232, 20.629], [2.253, 2.323, 15.397], [9.858, 5.992, 19.284], [9.483, 4.133, 23.672], [5.282, 7.842, 19.172], [3.479, 7.718, 17.989], [3.121, 0.631, 23.858], [0.044, 2.375, 22.969], [7.578, 9.206, 20.259], [6.959, 9.385, 22.315], [8.46, 4.125, 21.967], [2.596, 5.914, 22.047], [8.264, 9.379, 24.038], [0.043, 5.881, 22.971], [0.043, 9.379, 22.98], [6.068, 7.635, 22.939], [0.756, 4.128, 24.745], [4.013, 4.13, 21.997], [4.031, 0.64, 22.036], [9.429, 9.747, 16.56], [9.072, 4.124, 19.973], [4.16, 6.652, 14.237], [6.767, 3.368, 12.945], [9.481, 7.633, 23.681], [9.212, 7.84, 20.032], [3.123, 4.135, 23.857], [2.989, 7.629, 20.11], [2.617, 0.666, 20.429], [2.574, 9.292, 22.079], [4.614, 2.058, 16.935], [5.84, 3.896, 18.87], [6.54, 9.002, 18.086], [4.998, 9.422, 21.506], [0.756, 0.633, 24.754], [8.564, 0.6, 19.799], [6.696, 0.402, 18.711], [0.637, 0.536, 16.424], [10.248, 2.129, 19.624], [1.795, 2.38, 23.905], [0.754, 7.628, 24.752], [10.185, 9.792, 19.932], [1.661, 9.353, 20.164], [8.924, 3.768, 17.92], [2.986, 4.216, 20.103], [2.567, 2.497, 22.078], [6.715, 2.449, 17.596], [0.243, 8.223, 15.849], [4.491, 0.056, 14.562], [7.401, 9.561, 16.214], [3.156, 0.435, 16.674], [9.97, 2.906, 12.943], [7.26, 2.076, 15.272], [8.299, 6.291, 15.502], [5.189, 5.587, 12.936], [3.031, 3.926, 16.583], [8.983, 0.894, 17.748], [4.177, 5.842, 17.789], [4.064, 2.886, 12.132], [5.438, 4.264, 11.509], [6.962, 0.07, 14.136], [9.31, -0.029, 14.643], [1.001, 4.197, 17.204], [2.208, 9.401, 18.25], [2.006, 9.726, 14.41], [10.144, 6.032, 16.9], [7.991, 3.796, 14.442], [8.875, 8.379, 18.038], [4.717, 9.292, 17.218], [0.368, 1.422, 14.351]]}, "run_times": ["melt and quench of 2 cells with the learned potential PET-MAD, 64 runs (168 atoms): 4,283 to 6,099 s each on 4 vCPUs (AMD EPYC).", "r²SCAN relaxation, 128 runs (168 atoms): 510 to 3,477 s each on 16 vCPUs (AMD EPYC, Intel Xeon).", "HSE06 single point, 4 runs (168 atoms): 760 to 1,526 s each on 16 vCPUs (AMD EPYC, Intel Xeon)."]}